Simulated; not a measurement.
{"formula": "Ba2Pd6GeTe", "space_group": "C2/m", "property": "orbital make-up of the electronic states", "method": {"name": "r²SCAN, with Löwdin's projections of the states", "program": "our DFT code", "known_error": "In our tests on 61 crystals, our DFT code and VASP agreed within 0.05 eV on a centre and 1 point on a share nine times in ten, but another choice of orbitals often changes a share by 10 to 60% of itself, and typically moves a centre by 0.1 eV, or by 0.3 for an early metal's d and 0.7 for a metal's p."}, "notes": ["Our DFT code projects the states on free atoms' orbitals, made orthogonal by Löwdin's method, and our own script averages over energy, so counts and shares are approximate.", "A shell's centre is the mean energy of the middle 80% of its filled states, over all its element's atoms, and its marks are the means around their 10% and 90% points. Its count includes its share of the bonds, so a formally empty shell has one too.", "Energies are from the Fermi level, and states are counted down to −12 eV, or −17 for Ba 5p, Ge 4s, Ge 4p, Te 5s and Te 5p. A shell may have gaps between its marks, so its centre is a mean and needn't be a level. Weight in a distant band can pull a mark far out, and the centre too.", "Densities of states are of both spins, and are converged to about 5%, except beside narrow peaks and in dips. Those at the Fermi level are averaged over about 0.1 eV, so beside a steep edge they take in its tail.", "The rest of the states lies in shells that aren't named, such as most elements' outer s, or in no orbital, as between the atoms. Most metals' empty p shells aren't projected on, so their neighbours' counts and shares take in part of that weight.", "The empty d shell of Ba is projected on for the shares, and not for the counts.", "The d shell of Ba is wide enough to take in part of the neighbours' states, so its weight at the Fermi level can be too high.", "These states are calculated without spin–orbit coupling, which would split Ba 5p and Te 5p."], "values": {"filled_shells": {"Ba 5p": {"electrons_per_atom": 6.0, "centre_eV": -13.72, "lower_mark_eV": -13.9, "upper_mark_eV": -13.3}, "Pd 4d": {"electrons_per_atom": 9.5, "centre_eV": -2.82, "lower_mark_eV": -4.4, "upper_mark_eV": -1.5}, "Ge 4s": {"electrons_per_atom": 1.4, "centre_eV": -9.42, "lower_mark_eV": -9.7, "upper_mark_eV": -5.1}, "Ge 4p": {"electrons_per_atom": 3.0, "centre_eV": -3.28, "lower_mark_eV": -5.6, "upper_mark_eV": -0.6}, "Te 5s": {"electrons_per_atom": 1.7, "centre_eV": -12.58, "lower_mark_eV": -13.4, "upper_mark_eV": -8.4}, "Te 5p": {"electrons_per_atom": 4.5, "centre_eV": -4.24, "lower_mark_eV": -6.4, "upper_mark_eV": -1.0}}, "states_at_the_fermi_level_per_eV_per_atom": 0.33, "mean_states_per_eV_per_atom_in_ranges_from_the_fermi_level": {"−1.5 to 0 eV": 0.5, "−0.3 to 0 eV": 0.29, "0 to 0.3 eV": 0.37, "0 to 1.5 eV": 0.4}, "shares_at_the_fermi_level_percent": {"Pd 4d": 36, "Ge 4p": 18, "Ba 5d": 15, "Te 5p": 6, "Te 5s": 1, "Ge 4s": 1, "the rest": 22}, "states_at_the_fermi_level_per_eV_per_atom_of_its_element": {"Ba 5d": 0.25, "Pd 4d": 0.2, "Ge 4s": 0.029, "Ge 4p": 0.6, "Te 5s": 0.036, "Te 5p": 0.21}}, "structure": {"cell": {"a": 12.29, "b": 5.73, "c": 8.476, "beta": 129.59}, "sites": [["Ba", "4i", 0.2505, 0, 0.7106], ["Pd", "4i", 0.2453, 0, 0.112], ["Pd", "8j", 0.0241, 0.2473, 0.7868], ["Ge", "2a", 0, 0, 0], ["Te", "2d", 0, 0.5, 0.5]], "relaxed_in": "r²SCAN", "starting_structure": "a calculated one from the Alexandria database"}, "ground_state": {"method": "r²SCAN", "program": "our DFT code", "energy_above_hull_meV_per_atom": 114, "magnetic_order": "none"}, "notes_on_the_results": {"notes": ["Within 1.5 eV of the Fermi level the density of states, per eV and atom and averaged over about 0.1 eV, is highest (1.10) at the lower end of that range. Within 1.5 eV of the Fermi level it is lowest (0.26) at +0.40 eV."]}, "run_times": {"this_property": ["Our DFT code, r²SCAN single point with density of states, 2 runs (10 atoms, 7×7×7 k-mesh, 14×14×14 k-mesh for the density of states): 85 s to 2.2 min each on 16 vCPUs.", "Of these, the runs added for the analysis of the shells (methods run: r²SCAN) used 23 vCPU-minutes.", "Of these, the runs added for the analysis of the Fermi level (methods run: r²SCAN) used 35 vCPU-minutes.", "A calculation may also rest on runs that weren't added for it."]}}